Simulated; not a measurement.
{"formula": "La2O2(SO4)", "space_group": "C2/c", "property": "sound speeds, the Debye temperature, and rough estimates of the thermal conductivity", "method": {"name": "Christoffel's equation for sound, starting from the crystal as relaxed in AM05", "program": "VASP 6.6.1", "run_in": "AM05", "by_quantity": ["Debye temperature, longitudinal speed of sound, transverse speed of sound: AM05, from the elastic constants"], "in_general": "The elastic constants, from strained cells in the ground state's own method, give the speeds and the Debye temperature. Cahill's model gives the conductivity of a glass, and Slack's formula a rough one for the crystal, with no scattering calculated and the anharmonicity guessed from Poisson's ratio. In our test on 51 measured crystals, with r²SCAN's elastic constants, Slack's was typically off by a factor of 2.6, either way. The ground state's own program gives the stresses. Our own scripts fit the elastic constants to them, and apply the published formulas."}, "values": {"longitudinal_sound_speed_of_a_polycrystal_in_km/s": 5.33, "shear_sound_speed_of_a_polycrystal_in_km/s": 2.65, "Debye_mean_of_the_sound_speeds_in_km/s": 2.96, "highest_sound_speed_in_any_direction_in_km/s": 5.61, "lowest_sound_speed_in_any_direction_in_km/s": 2.21, "acoustic_impedance_of_a_polycrystal_in_MRayl": 29.4, "Debye_temperature_from_the_elastic_constants_in_K": 369, "least_lattice_thermal_conductivity_at_300_K_by_Cahill's_model_in_W/(m_K)": 0.92, "lattice_thermal_conductivity_at_300_K_by_Slack's_formula_in_W/(m_K)": 1.9}, "structure": {"cell": {"a": 14.352, "b": 4.27, "c": 8.353, "beta": 107.07}, "sites": [["La", "8f", 0.1678, 0.0053, 0.0838], ["S", "4e", 0, 0.4413, 0.25], ["O", "8f", 0.0009, 0.2364, 0.3953], ["O", "8f", 0.0896, 0.3651, 0.7937], ["O", "8f", 0.2475, 0.487, 0.6237]], "relaxed_in": "AM05", "starting_structure": "a calculated one from the Materials Project"}, "notes_on_the_results": {"notes": ["Sound, from the elastic constants by VASP's AM05: in a polycrystal 5.33 km/s lengthwise and 2.65 in shear, from a bulk modulus of 105 GPa, a shear modulus of 38.6 GPa and a density of 5.51 g/cm³. Its acoustic impedance is 29.4 MRayl.", "The three waves' speeds in km/s are 5.26, 2.62 and 2.27 along a; 5.35, 3.29 and 2.21 along b; 5.33, 3.28 and 2.74 along c. Over all directions they range from 2.21 to 5.61.", "Debye temperature: 369 K, from a mean speed of 2.96 km/s, which is over the single crystal's directions and weights the slowest waves most.", "Cahill's model gives 0.92 W/(m K) at 300 K for the conductivity that its lattice would have as a glass, which is roughly the least that it could have.", "Slack's formula gives 1.9 W/(m K) at 300 K, for 18 atoms in the primitive cell and a Grüneisen parameter of 2.02, which is only guessed from Poisson's ratio, 0.34. No scattering of phonons was calculated."]}, "run_times": {"this_calculation": ["The learned potential PET-OMat, finite-difference Hessian to precondition DFT's relaxation, 9 runs (18 atoms): 10 to 15 s each on 4 vCPUs (AMD EPYC), summing to 2.0 min.", "VASP, AM05 relaxation in a fixed cell for the elastic constants, 9 runs (18 atoms, 80 k-points): from 2.2 min (2 steps) to 5.5 min (3 steps) on 32 vCPUs, summing to 39 min.", "Together these used 21 vCPU-hours."]}}